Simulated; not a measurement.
{"formula": "MnNiCuIn", "space_group": "F-43m", "property": "magnetic ground state among collinear orders", "method": {"name": "r²SCAN", "program": "dft", "known_error": "On metals of V to Ni other than oxides and halides in our tests, it told rightly whether a magnet has a net moment or is an antiferromagnet in 82 of 96, made strong magnets' net moments 14% too large on average, and gave moments to 13 of 22 that have no magnetic order. Its competing phases and elements may have used any of our builds. Put on one zero, their energies agreed within 0.13 meV per atom in nine of ten, but about one magnetic run in fifty ended in another state."}, "notes": ["The moments are spins alone, and a site's is that within a sphere whose radius is about 0.4 of its atom's shortest bond.", "Moments that are too large can reverse the polarisation's sign, as they do in iron.", "In our tests r²SCAN made most magnetic metals' net moments too large, a few by over half. A weak moment can be several times too large, and even a large one may not be real."], "caution": "Some of these results are doubtful; see the notes after them.", "structure": {"cell": {"a": 6.093}, "sites": [["Mn", "4a", 0, 0, 0], ["Ni", "4c", 0.25, 0.25, 0.25], ["Cu", "4d", 0.75, 0.75, 0.75], ["In", "4b", 0.5, 0.5, 0.5]], "relaxed_in": "r²SCAN", "starting_structure": "a calculated one from the Open Quantum Materials Database"}, "values": {"magnetic_order": "ferromagnetic", "kind_of_order_is_decided_in_this_method": true, "net_moment_μB_per_formula_unit": 4.25, "magnetisation_T": 0.88, "site_moments_μB": {"Mn": 3.91, "Ni": 0.32, "Cu": 0.04, "In": -0.03}, "spin_polarisation_at_fermi_level_percent": -21, "list_of_orders": [{"order": "parallel spins", "energy_meV_per_magnetic_atom": 0}, {"order": "spins opposed in 1/4 of the Mn–Mn pairs at 4.31 Å and half at 6.09 Å", "energy_meV_per_magnetic_atom": 40}, {"order": "spins opposed in half of the Mn–Mn pairs at 4.31 Å and all at 6.09 Å", "energy_meV_per_magnetic_atom": 67}, {"order": "spins opposed in 2/3 of the Mn–Mn pairs at 4.31 Å and 1/3 at 6.09 Å", "energy_meV_per_magnetic_atom": 78}]}, "ground_state": {"method": "r²SCAN", "program": "dft", "energy_above_hull_meV_per_atom": 55}, "notes_on_the_results": {"notes": ["By their coarse meshes of k-points, the list's energies can be several meV off.", "The polarisation is averaged over about 0.1 eV, and is negative since it favours the minority spin.", "This is the lowest state found from six collinear starts. The list's distances and energies, per Mn, are from rougher runs with fewer k-points, on the structure relaxed from parallel spins. With the two compared states relaxed and with the full k-points, the best other state of short period (spins opposed in half of the pairs at 4.31 Å and all at 6.09 Å) lies 64 meV per Mn higher. An order that turns over less often, as with two layers up and two down, or unevenly, as with one spin in four, lies closer to parallel spins, at +40 meV per Mn in the rougher runs, but isn't counted as the best other state. The list leaves out further states, from +100 up."]}}